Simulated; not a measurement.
{"material": "amorphous Ge₄₄S₂₃Te₂₂Se₁₁", "nominal_atomic_percent": {"Ge": 44.0, "S": 23.0, "Se": 11.0, "Te": 22.0}, "how_its_cells_were_made": "A learned potential (a NEP) cooled 6 melts of about 100 atoms (starting temperature 1200 K) at 0.7 K/ps, under 0.3 GPa, and another, PET-MAD, annealed them. VASP, in r²SCAN+rVV10 without spin, then relaxed each glass's atoms and volume at 0 K. The melts were cooled under a load, which was chosen to bring six trial glasses near their measured densities. So fast a quench leaves more disorder than a real glass has, and the composition may really crystallise or unmix.", "cell": "Number 4 of 6. One cell's values scatter about the glass's.", "atoms_in_the_cell": {"Ge": 44, "S": 23, "Se": 11, "Te": 22}, "structure": {"method": "A learned potential's quench, last relaxed in r²SCAN+rVV10 by our DFT code.", "cubic_cell_side_angstrom": 14.07, "positions_angstrom": {"Ge": [[10.49, 9.45, 1.02], [0.18, 12.75, 2.95], [9.86, 11.98, 9.58], [3.05, 8.95, 10.95], [4.31, 6.4, 6.97], [0.17, 5.91, 8.01], [12.07, 10.89, 12.17], [9.9, 12.35, 5.78], [13.35, 7.06, 0.64], [5.93, 9.89, 5.65], [2.04, 11.9, 6.23], [5.42, 7.85, 8.64], [11.84, 9.71, 3.81], [12.46, 5.43, 11.62], [7.06, 8.66, 2.08], [3.94, 13.16, 9.37], [13.93, 1.1, 1.92], [3.42, 8.25, 3.34], [0.53, 9.14, 6.36], [5.21, 3.1, 2.19], [12.21, 1.42, 6.82], [0.68, 12.97, 11.45], [6.5, 12.17, 3.09], [8.61, 4.79, 3.65], [5.55, 0.79, 10.45], [0.64, 6.46, 11.24], [1.1, 3.27, 1.93], [7.8, 10.55, 9.42], [10.05, 13.92, 11.25], [6.43, 8.54, 12.38], [7.43, 0.62, 0.13], [8.26, 6.41, 12.31], [3.19, 0.11, 3.58], [10.65, 4.9, 6.64], [7.64, 6.22, 1.82], [9.54, 4.83, 9.1], [0.56, 2.97, 10.54], [13.94, 0.01, 8.4], [0.91, 1.98, 12.78], [5.92, 3.71, 8.9], [5.39, 11.18, 9.8], [12.35, 4.94, 4.62], [9.35, 1.34, 4.0], [7.88, 3.87, 11.98]], "S": [[9.29, 6.11, 0.29], [13.19, 1.21, 13.84], [1.9, 4.77, 10.42], [11.55, 8.91, 13.19], [4.14, 9.73, 8.49], [12.47, 3.57, 10.35], [1.33, 1.79, 8.83], [4.98, 7.22, 10.74], [4.27, 4.2, 7.45], [8.26, 9.41, 11.24], [2.26, 0.2, 12.33], [13.02, 0.0, 10.59], [8.98, 6.0, 5.46], [0.11, 11.35, 12.87], [12.56, 5.02, 13.78], [7.53, 10.04, 3.83], [2.11, 3.45, 13.99], [10.14, 13.28, 7.81], [9.18, 2.99, 10.4], [1.93, 13.94, 1.61], [7.29, 5.44, 8.75], [11.39, 11.17, 2.16], [1.21, 13.72, 4.86]], "Se": [[0.72, 7.99, 9.47], [10.6, 12.45, 13.14], [4.84, 9.01, 1.4], [10.79, 10.14, 5.94], [4.83, 10.6, 12.07], [8.23, 9.89, 0.42], [0.14, 9.72, 3.9], [6.62, 1.5, 8.4], [10.82, 7.8, 2.72], [1.85, 11.89, 9.67], [10.39, 6.55, 10.85]], "Te": [[7.31, 12.9, 5.62], [4.93, 1.06, 0.56], [4.07, 13.62, 6.85], [1.9, 6.66, 6.04], [11.89, 10.32, 9.66], [7.3, 13.36, 11.87], [13.93, 3.12, 5.69], [11.7, 13.89, 4.61], [5.21, 3.22, 11.47], [8.73, 13.35, 1.89], [12.5, 7.44, 6.55], [5.57, 7.15, 4.78], [5.3, 5.4, 0.97], [3.58, 10.9, 4.15], [0.36, 5.66, 2.77], [6.8, 2.97, 4.27], [10.73, 3.45, 2.8], [3.05, 2.97, 3.73], [8.84, 2.72, 0.06], [7.78, 8.58, 7.68], [9.69, 2.42, 6.68], [1.82, 7.41, 13.3]]}}, "density": {"method": "The volume that VASP's r²SCAN+rVV10 gave after the learned potential's quench.", "known_error": "It was about 4% under the measured density in 32 chalcogenide glasses and films.", "g_per_cm3": 4.54}, "thermal_conductivity": {"method": "Calculated by the harmonic theory of Allen and Feldman, in r²SCAN+rVV10 without spin, by our plane-wave PAW DFT code. That relaxed the cell's atoms again at its volume, to 0.003 eV/Å, and found its force constants by perturbation theory, at 300 eV and Γ. They were interpolated to 4×4×4 wavevectors. The long-ranged forces of the Born charges are left out in this cell, where the filled and empty levels at that k-point, which may be a defect's, lie within 0.5 eV, and the levels there are smeared by 0.05 eV. A mode's diffusivity sums its couplings to the others by the heat flux, and we gave that sum's delta function a Gaussian's standard deviation of 0.43 meV, which is four spacings of the lower half of the modes. The modes have Bose–Einstein statistics, and the structure is frozen at every temperature. Anharmonicity, the long free paths of sound waves, any electrons' heat and a film's interfaces are left out.", "known_error": "It usually reads low, and it failed its check on changes. For about 35 chalcogenide glasses and films at room temperature, it gave a median of about 0.75 of the measured value, and 0.6 to 1.15 for eight in ten. Most bulk selenides read about 0.7, as did Ge₂Sb₂Te₅, the best-measured film, while one laboratory's films and two Te-rich glasses mostly read high. It followed the changes among bulk Ge–Ga–Se glasses, but among like tellurides it did worse than assuming none. Other temperatures are unchecked, and many such glasses soften or crystallise below 600 K.", "at_300_k_w_per_m_k": 0.177, "along_x_y_and_z_at_300_k_w_per_m_k": [0.167, 0.175, 0.188], "by_temperature_w_per_m_k": {"100 K": 0.159, "150 K": 0.169, "200 K": 0.174, "250 K": 0.176, "300 K": 0.177, "400 K": 0.178, "500 K": 0.179, "600 K": 0.179}}, "run_times": ["r²SCAN+rVV10 relaxation, perturbation theory and Allen–Feldman sums in our DFT code (100 atoms): 812 s on 16 vCPUs (AMD EPYC)."]}